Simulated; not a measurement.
{"formula": "HoScO3", "space_group": "Pnma", "property": "effective masses", "method": {"name": "r²SCAN without spin–orbit coupling or phonons, as the bare bands' conductivity masses, averaged over each edge's carriers at 300 K", "program": "Our DFT code and BoltzTraP2 26.3.1", "known_error": "We have no test with 4f electrons in the core, and in our tests against HSE06 with spin–orbit coupling, r²SCAN's mean masses were 8% off for the electrons of 12 semiconductors and 13% off for the holes of nine, which were mostly too light."}, "notes": ["A carrier's mass is the harmonic mean over directions.", "The distance to the next band is the least at one k-point, among the states within 0.1 eV of the edge.", "Real 4f levels, which are left out, can lie within the gap, and then take the place of a band edge.", "The remaining notes are on the crystal's structure and ground state.", "Ho is calculated as trivalent, with its 4f electrons held in the core, so their moment and levels are left out. Its PAW file is pslibrary's, regenerated with an added f projector that was set by agreement with VASP.", "The gap in r²SCAN is usually too narrow, but the 4f levels that are left out, above all Pr's and Tb's, can really lie inside a wide gap, and make the real one narrower still."], "caution": "The crystal's structure or ground state is in some doubt; see the notes after the results.", "values": {"electron_mass_mₑ": 2.9, "electron_masses_by_direction_mₑ": {"along b": 1.9, "along a": 3.3, "along c": 4.8}, "electron_density_of_states_mass_mₑ": 4.5, "effective_density_of_conduction_states_at_300_K_per_cm3": 2.4e+20, "conduction_bottom_at": "Γ", "distance_to_the_next_conduction_band_eV": 0.0, "hole_mass_mₑ": 1.5, "hole_masses_by_direction_mₑ": {"along b": 0.64, "along c": 4.2, "along a": 4.9}, "hole_density_of_states_mass_mₑ": 2.0, "effective_density_of_valence_states_at_300_K_per_cm3": 7.2e+19, "valence_top_at": "Γ", "distance_to_the_next_valence_band_eV": 0.05}, "structure": {"cell": {"a": 5.691, "b": 7.894, "c": 5.388}, "sites": [["Ho", "4c", 0.064, 0.25, 0.4789], ["Sc", "4a", 0, 0, 0], ["O", "4c", 0.4416, 0.25, 0.6327], ["O", "8d", 0.1933, 0.5694, 0.6903]], "relaxed_in": "r²SCAN", "starting_structure": "a measured one from the Crystallography Open Database"}, "ground_state": {"method": "r²SCAN", "program": "our DFT code", "energy_above_hull_meV_per_atom": 21, "magnetic_order_without_4f_moments": "none"}, "notes_on_the_results": {"notes": ["The remaining notes are on the crystal's structure and ground state.", "Only estimates put some other structures of this formula higher, so one may still be lower. They rest on stored DFT results in VASP's r²SCAN, shifted by a fit to the scale of our DFT code's r²SCAN. Only the shift depends on structures that a learned potential relaxed."]}, "run_times": {"this_property": ["Our DFT code, r²SCAN single point with band energies, 6 runs (20 atoms, 36 k-points): from 9 s (bands at 50 k-points) to 21 s (bands at 320 k-points) on 16 vCPUs (AMD EPYC), summing to 84 s.", "BoltzTraP2, band interpolation and Boltzmann transport (20 atoms, 12 bands, 582 irreducible k-points): 22 s on 4 vCPUs (AMD EPYC).", "Together these used 24 vCPU-minutes."]}}